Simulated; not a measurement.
{"formula": "LiEuCu2F8", "space_group": "I422", "property": "magnetic ground state among collinear orders", "method": {"name": "r²SCAN", "program": "dft", "known_error": "On compounds whose moments are Eu's in our tests, it told rightly whether a magnet has a net moment or is an antiferromagnet in 40 of 65, gave a net moment to 25 of the 51 antiferromagnets, and gave moments to all 6 that have no magnetic order. Its competing phases and elements may have used any of our builds. Put on one zero, their energies agreed within 0.13 meV per atom in nine of ten, but about one magnetic run in fifty ended in another state."}, "notes": ["The moments are spins alone, and a site's is that within a sphere whose radius is about 0.4 of its atom's shortest bond.", "r²SCAN puts Eu's filled 4f levels too high, which narrows the gap of a compound of divalent Eu or closes it, and its volume can be 5% too small. It also binds trivalent Eu too weakly, by about 0.6 eV for each Eu atom beyond its usual error, in our test against measurement.", "Beside the open 4f shell of trivalent Ce, Eu or Yb, the gap in r²SCAN usually opens at the 4f levels, and was 4 to 8 times too narrow in our tests on five oxides."], "caution": "Some of these results are doubtful; see the notes after them.", "structure": {"cell": {"a": 5.29, "c": 10.275}, "sites": [["Li", "2a", 0, 0, 0], ["Eu", "2b", 0, 0, 0.5], ["Cu", "4d", 0, 0.5, 0.25], ["F", "16k", 0.1806, 0.3163, 0.8778]], "relaxed_in": "r²SCAN", "starting_structure": "a calculated one, made by putting other elements into a structure from the Materials Project or the Crystallography Open Database and relaxing it with the learned potential PET-OMat"}, "values": {"magnetic_order": "ferromagnetic", "kind_of_order_is_decided_in_this_method": true, "net_moment_μB_per_formula_unit": 8.0, "magnetisation_T": 0.65, "site_moments_μB": {"Eu": 5.94, "Cu": 0.76, "F": 0.05}, "list_of_orders": [{"order": "parallel spins", "energy_meV_per_magnetic_atom": 0}, {"order": "spins opposed in half of the Cu–Cu pairs at 3.74 Å and half at 5.14 Å", "energy_meV_per_magnetic_atom": 1.1}, {"order": "spins opposed in none of the Cu–Cu pairs at 3.74 Å and all at 5.14 Å", "energy_meV_per_magnetic_atom": 2.0}, {"order": "spins opposed in half of the Cu–Cu pairs at 3.74 Å and none at 5.14 Å", "energy_meV_per_magnetic_atom": 2.3}, {"order": "spins opposed in all of the Cu–Cu pairs at 3.74 Å and none at 5.14 Å", "energy_meV_per_magnetic_atom": 2.5}, {"order": "Cu opposed to Eu", "energy_meV_per_magnetic_atom": 5.4}]}, "ground_state": {"method": "r²SCAN", "program": "dft", "energy_above_hull_meV_per_atom": 31}, "notes_on_the_results": {"notes": ["By their coarse meshes of k-points, the list's energies can be several meV off.", "Its Eu has a moment of about 6 μB, which marks it as trivalent, or nearly so. The real trivalent ion has no moment in its ground state, since its orbital moment, which is left out here, cancels its spin. r²SCAN also puts its one empty majority-spin 4f level at or just above the Fermi level, which closes any real gap or makes it far too narrow.", "This is the lowest state found from ten collinear starts. The list's distances and energies, per Eu or Cu atom, are from rougher runs with fewer k-points, on the structure relaxed from parallel spins. With the full k-points, and relaxed only where that promised a gain, the best other state lies 1.1 meV per Eu or Cu atom higher. The list leaves out further states, from +2.3 up."]}}